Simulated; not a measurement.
{"formula": "AgAu14Ge", "space_group": "Amm2", "property": "orbital make-up of the electronic states", "method": {"name": "r²SCAN, with Löwdin's projections of the states", "program": "our DFT code", "known_error": "In our tests on 61 crystals, our DFT code and VASP agreed within 0.05 eV on a centre and 1 point on a share nine times in ten, but another choice of orbitals often changes a share by 10 to 60% of itself, and typically moves a centre by 0.1 eV, or by 0.3 for an early metal's d and 0.7 for a metal's p."}, "notes": ["Our DFT code projects the states on free atoms' orbitals, made orthogonal by Löwdin's method, and our own script averages over energy, so counts and shares are approximate.", "A shell's centre is the mean energy of the middle 80% of its filled states, over all its element's atoms, and its marks are the means around their 10% and 90% points. Its count includes its share of the bonds, so a formally empty shell has one too.", "Energies are from the Fermi level, and states are counted down to −12 eV, or −17 for Ge 4s and Ge 4p. A shell may have gaps between its marks, so its centre is a mean and needn't be a level. Weight in a distant band can pull a mark far out, and the centre too.", "Densities of states are of both spins, and are converged to about 5%, except beside narrow peaks and in dips. Those at the Fermi level are averaged over about 0.1 eV, so beside a steep edge they take in its tail.", "These states are calculated without spin–orbit coupling, which would split Au 5d."], "caution": "Some of these results are doubtful; see the notes after them.", "structure": {"cell": {"a": 9.561, "b": 5.845, "c": 10.051}, "sites": [["Ag", "2a", 0, 0, 0], ["Au", "2b", 0.5, 0, 0.1595], ["Au", "2b", 0.5, 0, 0.6606], ["Au", "4c", 0.2483, 0, 0.8298], ["Au", "4c", 0.2499, 0, 0.3288], ["Au", "4d", 0, 0.2486, 0.251], ["Au", "4e", 0.5, 0.2499, 0.9106], ["Au", "8f", 0.2476, 0.2492, 0.5785], ["Ge", "2a", 0, 0, 0.5061]], "relaxed_in": "r²SCAN", "starting_structure": "a calculated one from the Alexandria database"}, "values": {"filled_shells": {"Ag 4d": {"electrons_per_atom": 9.8, "centre_eV": -4.75, "lower_mark_eV": -6.4, "upper_mark_eV": -3.0}, "Au 5d": {"electrons_per_atom": 9.8, "centre_eV": -4.33, "lower_mark_eV": -6.4, "upper_mark_eV": -2.4}, "Ge 4s": {"electrons_per_atom": 1.8, "centre_eV": -8.18, "lower_mark_eV": -10.5, "upper_mark_eV": -1.7}, "Ge 4p": {"electrons_per_atom": 2.9, "centre_eV": -4.09, "lower_mark_eV": -7.3, "upper_mark_eV": -0.5}}, "states_at_the_fermi_level_per_eV_per_atom": 0.36, "mean_states_per_eV_per_atom_in_ranges_from_the_fermi_level": {"−1.5 to 0 eV": 0.3, "−0.3 to 0 eV": 0.31, "0 to 0.3 eV": 0.32, "0 to 1.5 eV": 0.28}, "shares_at_the_fermi_level_percent": {"Au 5d": 27, "Ge 4p": 13, "Ge 4s": 2, "Ag 4d": 1, "the rest": 57}, "states_at_the_fermi_level_per_eV_per_atom_of_its_element": {"Ag 4d": 0.066, "Au 5d": 0.11, "Ge 4s": 0.11, "Ge 4p": 0.73}}, "ground_state": {"method": "r²SCAN", "program": "our DFT code", "energy_above_hull_meV_per_atom": 46, "magnetic_order": "none"}, "notes_on_the_results": {"notes": ["Within 1.5 eV of the Fermi level the density of states, per eV and atom and averaged over about 0.1 eV, is highest (0.37) at −0.90 eV. Within 1.5 eV of the Fermi level it is lowest (0.19) at −0.65 eV.", "The rest of the states lies in shells that aren't named, such as most elements' outer s, or in no orbital, as between the atoms. At the Fermi level it is so large that the named shells are a poor description. Most metals' empty p shells aren't projected on, so their neighbours' counts and shares take in part of that weight."]}, "run_times": {"this_property": ["Our DFT code, r²SCAN single point with density of states (16 atoms, 196 k-points, 1,183-point k-mesh for the density of states): 2.4 min on 16 vCPUs (Intel Xeon)."]}}